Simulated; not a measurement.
{"formula": "LiHfPdIn", "space_group": "F-43m", "property": "refractive index and optical absorption", "method": {"name": "r²SCAN by independent particles, moved to HSE06's gap, without excitons, local fields, phonons or spin–orbit coupling", "program": "dft", "known_error": "In our tests on 54 crystals with direct gaps over 1.2 eV, it missed the refractive index measured below the gap by 3% on average, while Abbe numbers were about a quarter too high, and absorption near the edge was often only half the measured."}, "notes": ["The onsets share the error of HSE06's gap. In our tests on nine compounds of Pd, Pt or Ir without moments, none an oxide, fluoride or chloride, HSE06 missed the measured gap by 0.3 eV on average, either way.", "Coordinates of k are in the reciprocal axes of the conventional cell.", "The remaining notes are on the crystal's structure and ground state.", "In an intermetallic compound, boride, carbide or silicide of a transition metal, the gap in r²SCAN can be too wide as well as too narrow."], "caution": "Some of these results are doubtful; see the notes after them.", "values": {"refractive_index_at_long_wavelengths": 4.33, "electronic_permittivity": 18.7, "refractive_index_at_589_nm": 4.63, "abbe_number": null, "onset_of_direct_absorption_at_1_per_μm_eV": 1.6, "onset_above_band_gap_eV": 0.82, "onset_of_direct_absorption_at_10_per_μm_eV": 1.61, "direct_absorption_at_589_nm_per_μm": 62, "efficiency_of_an_ideal_solar_cell_0.5_μm_thick_by_direct_absorption_percent": 11.3}, "structure": {"cell": {"a": 6.471}, "sites": [["Li", "4a", 0, 0, 0], ["Hf", "4c", 0.25, 0.25, 0.25], ["Pd", "4b", 0.5, 0.5, 0.5], ["In", "4d", 0.75, 0.75, 0.75]], "relaxed_in": "r²SCAN", "starting_structure": "a calculated one from the Open Quantum Materials Database"}, "ground_state": {"method": "r²SCAN", "program": "dft", "energy_above_hull_meV_per_atom": 0, "magnetic_order": "none"}, "notes_on_the_results": {"notes": ["Every transition is moved up by 0.19 eV, which makes the least direct gap 1.60 eV, as in HSE06. The band gap in HSE06 is 0.78 eV, and without phonons nothing is absorbed between the two.", "The transition across r²SCAN's least direct gap, at a point near k = (0.32, 0.32, 0), is allowed: its Kane energy 2|p|²/m is 2.02 eV, as a mean over polarisations.", "Up to 9 eV, the mean ε₂, smoothed by 0.1 eV, has peaks of 31 at 1.9 eV, 31 at 3.2 eV, 20 at 5.1 eV and 13 at 5.9 eV.", "Light of 589 nm lies above the direct gap, so the index there is the real part of a complex one, which we haven't tested and which can change fast with the wavelength. The index doesn't rise from 656 nm to 486, where it is 5.83 and 3.27, so it has no Abbe number.", "Sunlight (AM1.5G) offers 55.7 mA/cm² above the band gap of 0.78 eV, of which a film 500 nm thick on a mirror, with no reflection at its front, absorbs 25.6 by direct transitions. With only the radiative loss of a perfect absorber with that gap, a film's efficiency would be 11.3%. With so indirect a gap a real film also absorbs with a phonon's help, as silicon does, and could be far more efficient.", "Spin–orbit coupling, which is left out, narrows the least direct gap by 0.06 eV, and may move the onsets by as much."]}, "run_times": {"this_property": ["HSE06 single point with band energies (4 atoms, 6×6×6 k-mesh, bands at 2 k-points): 12 s on 16 vCPUs (Intel Xeon).", "r²SCAN single point with independent-particle optics (4 atoms, 8×8×8 k-mesh, 55 bands, k·p interpolation between the k-points): 20 s on 4 vCPUs (Intel Xeon).", "r²SCAN single point with independent-particle optics (4 atoms, 8×8×8 k-mesh, 1 k-point for the optics, 17 empty bands): 8 s on 4 vCPUs (Intel Xeon).", "Together these used 5.1 vCPU-minutes."]}}